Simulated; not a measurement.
{"formula": "MgIn2S4", "space_group": "Imma", "property": "the band gap as a Kohn–Sham gap plus an explicit derivative discontinuity", "method": {"name": "the GLLB-SC potential, starting from the crystal as relaxed in r²SCAN", "program": "GPAW 26.7.0", "run_in": "GLLB-SC", "in_general": "Kuisma and colleagues' potential (2010) models exact exchange, and jumps when an electron is added. It runs self-consistently on the ground state's structure, in any antiferromagnetic order, without spin–orbit coupling. Against measured gaps (Tran and Blaha's list, 2017), at measured cells, ours err by 0.35 eV without bias for 29 common s–p semiconductors. They average 0.8 eV too high for 19 wide-gap insulators, and 0.9 too low for four copper(I) compounds. GPAW gives the levels and the discontinuity, and our own scripts find the band edges. Any check in JDFTx uses pseudopotentials from an atomic solver of our own, since it can't read GPAW's files.", "caveats": ["The real crystal is a cubic spinel that is mostly inverse, with Mg and In mixed on the octahedral sites. This is an ordered model of the wholly inverse one, in Imma, whose a and b axes lie at 45° to the cube's."]}, "structure": {"cell": {"a": 7.662, "b": 7.579, "c": 10.729}, "sites": [["Mg", "4a", 0, 0, 0], ["In", "4c", 0.25, 0.25, 0.25], ["In", "4e", 0, 0.25, 0.6152], ["S", "8h", 0, 0.0121, 0.2417], ["S", "8i", 0.2283, 0.25, 0.0083]], "relaxed_in": "r²SCAN", "starting_structure": "a guess, made by putting its elements into the structure of NiFe2O4 from the Materials Project"}, "values": {"band_gap_in_GLLB-SC_in_eV": 2.29, "excess_of_the_least_direct_gap_over_the_band_gap_in_GLLB-SC_in_eV": 0.02}, "notes_on_the_results": {"notes": ["Band gap in GLLB-SC, by GPAW, on the structure that r²SCAN gave: 2.29 eV, indirect, from a point near k = (0, 0.49, 0) to Γ. The least direct gap is 2.31 eV, at Γ. Here k is in the reciprocal axes of the conventional cell.", "The Kohn–Sham levels lie 1.60 eV apart, and the derivative discontinuity raises the empty ones by 0.69 eV.", "Band gap in r²SCAN itself, by our DFT code in the ground state: 1.52 eV, direct, at Γ."]}, "run_times": {"this_calculation": ["GPAW, GLLB-SC ground state and band-edge search (14 atoms, 3×3×3 k-mesh): 7.1 min on 16 vCPUs (AMD EPYC)."]}}